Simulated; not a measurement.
{"formula": "WO3", "space_group": "P2_1/c", "property": "point defect", "of": {"defect": "interstitial Li"}, "method": {"name": "r²SCAN supercell at one k-point, searched from several starting structures in PBEsol, corrected for its size, and set against HSE06's band edges, with the energies of the states that are stable or nearly so from a larger supercell of 160 atoms", "program": "VASP 6.6.1, with our DFT code for the band edges and the permittivity, and pydefect 0.10.1 for the correction", "known_error": "This sort of defect wasn't checked systematically, but donors' levels deeper than 0.1 eV were 0.4 eV from measured ones on average, and anion vacancies' 0.6 eV; formation energies were 0.5 eV off for Schottky and Frenkel pairs, nearly all in halides, and a like calculation of neutral oxygen vacancies was 0.8 eV off; those tests had no larger supercell."}, "notes": ["Charges from +1 to −1 were calculated, in a supercell of 64 atoms whose images lie 10.4 Å apart. There, at one mean-value k-point, away from Γ, VASP relaxed 14 defect structures with PBEsol, and then, with r²SCAN, the best at each charge that the defect held. A relaxation stops, often at its first step in the second functional, once it is predicted to gain under 4 meV more in the first or 8 meV in the second, and that gain is counted. One that runs out of steps may have up to 50 meV left. The size correction (after Kumagai and Oba) uses a static permittivity of 10 to 60 by axis.", "Only its likeliest places were calculated, so a lower one may have been missed. Only the nearest neighbours are listed, so longer bonds may be left out. In such a compound of W, HSE06's gap may be too wide as well as too narrow, and the levels' depths err with it. The edges' error also passes into the formation energies of charged states, and of those with a shallow or localised carrier.", "The remaining notes are on the crystal's structure and ground state.", "The gap in r²SCAN is typically 20 to 30% too narrow, by our tests."], "structure": {"cell": {"a": 5.285, "b": 5.193, "c": 7.742, "beta": 91.37}, "sites": [["W", "4e", 0.2458, 0.2351, 0.2139], ["O", "4e", 0.0395, 0.5372, 0.2827], ["O", "4e", 0.2482, 0.1849, 0.4941], ["O", "4e", 0.4687, 0.5315, 0.7173]], "relaxed_in": "r²SCAN", "starting_structure": "a calculated one from the Materials Project"}, "values": {"host_band_gap_eV": 3.09, "stable_charges": [1, 0], "transition_levels": [{"charges": "+1/0", "above_valence_band_eV": 3.07, "below_conduction_band_eV": 0.02, "kind": "shallow donor"}], "formation_energy_with_fermi_level_at_valence_band_top_eV": {"+1": -2.69, "0": 0.39}, "formation_energy_with_fermi_level_in_mid_gap_eV": -1.14, "growth_for_these_energies": {"favours_the_defect": "most", "chemical_potentials_from_elements_at_0_K_eV": {"Li": -2.72}, "in_equilibrium_with": ["solid W₉O₂₆ (structure by analogy)", "solid Li₂W₂O₇ from the Materials Project"]}}, "ground_state": {"method": "r²SCAN", "program": "our DFT code", "energy_above_hull_meV_per_atom": 0, "magnetic_order": "none"}, "notes_on_the_results": {"notes": ["Aligned by the mean electrostatic potential, HSE06's valence-band top lies 0.68 eV below r²SCAN's, and its conduction-band bottom 0.28 eV above r²SCAN's, whose gap is 2.12 eV with the supercell's settings. These values leave out spin–orbit coupling, which narrows the ground state's gap by 0.02 eV. Unless it is said below, a deep level stays put while those edges move, so its depth changes by that edge's shift.", "With r²SCAN, VASP also relaxed the states that are stable or nearly so in a larger supercell, of 160 atoms whose images lie 13.9 Å apart, and corrected them likewise. That changed their energies by +0.05 eV at +1. The results include those changes, while the structures and any other state's energy are the first cell's. Counting from the valence-band top, the first cell alone gave (+1/0) shallow, about 0.016 eV from the conduction-band bottom by a hydrogen-like model.", "The level (+1/0) is shallow: no deeper state of its electron was found by a search that began in PBEsol, and a hydrogen-like model with a calculated band mass of 0.94 free-electron masses binds it by roughly 0.016 eV.", "At a charge of +1, it has 6 O at 2.11 to 2.32 Å.", "From its element at 0 K, whatever else that would form, it costs 2.72 eV less.", "O₂ is taken as no richer than at 1000 K and 1 bar, and all else is at 0 K. With the Fermi level less than 2.69 eV above the valence-band top its energy is below zero, so it would form until it had pushed the Fermi level back."]}, "run_times": {"this_property": ["Our DFT code, r²SCAN single point (16 atoms, 48 k-points): 5 s on 4 vCPUs (AMD EPYC).", "Our DFT code, HSE06 single point with band energies (16 atoms, 48 k-points, bands at 4 k-points): 72 s on 16 vCPUs (Intel Xeon).", "Our DFT code, r²SCAN single point with band energies (16 atoms, 96 k-points, bands at 4 k-points): 7 s on 4 vCPUs (AMD EPYC).", "Our DFT code, r²SCAN DFPT Γ-point phonons, permittivity and Born charges with their ground state (16 atoms, 72 k-points, further k-points of its own for the field's response): 84 s on 16 vCPUs (Intel Xeon).", "pydefect, finite-size charge corrections, 17 runs: 2 s each on 4 vCPUs (AMD EPYC), summing to 34 s.", "Its runs, timed or not, include those on the perfect crystal, and any on an element, but not those behind its hull of competing phases."]}}